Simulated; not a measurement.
{"formula": "Ca3YMn4O12", "space_group": "Pm", "property": "plasma frequency and Fermi velocity", "method": {"name": "r²SCAN+U (U = 1.7 eV on Mn)", "program": "The DFT code and BoltzTraP2 26.3.1", "known_error": "In our tests on 28 metals, its plasma frequencies missed the measured ones by 13% in the median and were mostly too high, most of all in the magnets Fe and FeSn, at 1.7 and 2.6 times the measured."}, "notes": ["BoltzTraP2 interpolated the bands from 284 irreducible k-points. The sums over the Fermi surface are at 300 K, without spin–orbit coupling. The plasma frequency is Drude's, unscreened. All electrons are taken to have one mean free path λ, which isn't calculated. Correlations that make electrons heavier are left out.", "These figures depend on the U, and this method can leave a real Mott insulator metallic.", "These are the figures of the magnetic order that is given, and can change much with that order.", "The remaining notes are on the crystal's structure and ground state.", "r²SCAN+U can choose the wrong magnetic order, or give one to a crystal that really has none."], "caution": "The crystal's structure or ground state is in some doubt; see the notes after the results.", "values": {"plasma_frequency_eV": 2.31, "rms_fermi_velocity_1e5_m_per_s": 4.36, "resistivity_times_mean_free_path_1e-16_ohm_m2": 41.9, "lowest_plasma_frequency_eV": 2.08, "highest_plasma_frequency_eV": 2.58, "resistivity_times_mean_free_path_along_best_axis_1e-16_ohm_m2": 34.2, "resistivity_times_mean_free_path_along_worst_axis_1e-16_ohm_m2": 50.0, "spin_polarisation_of_current_percent": 100}, "structure": {"cell": {"a": 5.276, "b": 7.471, "c": 5.371, "beta": 90.36}, "sites": [["Ca", "1a", 0, 0, 0], ["Ca", "1a", 0.4805, 0, 0.4981], ["Ca", "1b", 0.501, 0.5, 0.5889], ["Y", "1b", 0.9812, 0.5, 0.0982], ["Mn", "2c", 0.4899, 0.2484, 0.0427], ["Mn", "2c", 0.9927, 0.2483, 0.5466], ["O", "1a", 0.5666, 0, 0.0642], ["O", "1a", 0.9131, 0, 0.5614], ["O", "1b", 0.0677, 0.5, 0.5233], ["O", "1b", 0.4059, 0.5, 0.0256], ["O", "2c", 0.1958, 0.2169, 0.2493], ["O", "2c", 0.2854, 0.2105, 0.7513], ["O", "2c", 0.7065, 0.2967, 0.3272], ["O", "2c", 0.7869, 0.2945, 0.8378]], "relaxed_in": "r²SCAN+U (U = 1.7 eV on Mn)", "starting_structure": "a guess, made by putting other elements into another crystal's structure, and relaxing or resizing it with learned potentials"}, "ground_state": {"method": "r²SCAN+U", "program": "dft", "energy_above_hull_meV_per_atom": 2, "magnetic_order": "ferromagnetic"}, "notes_on_the_results": {"notes": ["The plasma frequency is 2.58 eV along [10−1], 2.23 along [101] and 2.08 along b, with a root mean square of 2.31.", "The resistivity times λ is 34.2 × 10⁻¹⁶ Ω m² along [10−1], 44.9 at 2° from [101] and 50.0 along b, with a harmonic mean of 41.9.", "The mean plasma frequency is 2.31 eV for the majority spin and 0.00 eV for the minority spin, which add in squares. In these sums the two spins have 0.11 and 0.00 states per eV and atom. With one relaxation time, the current's spin polarisation is 100%, in favour of the majority spin.", "The remaining notes are on the crystal's structure and ground state.", "The ground state's Fermi level lies about 0.6 eV above a gap of about 0.8 eV, with 1 electron between them for every 20 atoms.", "The crystal comes out as a metal with its U, which suits insulators: a U favours moments, and an order of charges or orbitals that would open a gap can be missed."]}, "run_times": {"this_property": ["r²SCAN+U single point with band energies, 3 runs (20 atoms, 400 k-points, spin-polarised): from 95 s (bands at 108 k-points) to 2.1 min (bands at 320 k-points) on 16 vCPUs (AMD EPYC), summing to 5.5 min.", "BoltzTraP2, band interpolation and Boltzmann transport, 2 runs (20 atoms, 4 bands): 3 s (108 irreducible k-points) and 4 s (284 irreducible k-points) on 4 vCPUs (AMD EPYC).", "Together these used 88 vCPU-minutes."]}}